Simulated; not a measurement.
{"subject": "A step of wet etching: the Si–O bond of Si(CH₃)₂(OH)–OSi(OH)₃, attacked in water by OH⁻ with N(CH₃)₄⁺, with 3 further water molecules", "context": "The cluster is a free molecule that stands for one site of a low-k organosilicate, with no lattice to hold it. The etchant is met in concentrated TMAH. Clusters and etchants are crossed systematically, so this needn't be a workable etch, and one step's rate isn't a film's etch rate.", "cluster_smiles": "C[Si:1](C)(O)[O:2][Si](O)(O)O", "etchant_smiles": "[OH-:3].C[N+](C)(C)C", "numbered_atoms": "1 is the centre, 2 leaves it, and 3 or an atom like it attacks. Protons on N, O, S and halogens are free to move, so the names are of the starting forms.", "total_charge": 0, "method": {"search": "A learned potential (OrbMol-v2), with a correction for the solvent that we fitted to DFT, searched at random for the complexes, intermediates and saddles, with protons passing directly or by way of the other molecules. It kept only paths on which the named etchant breaks the named bond, though a water may bind the centre too, and which leave the cluster's other bonds whole. So an attack by another of the molecules, on another bond or on a capping group may be faster. Most of that search ran on a quicker network that we taught to copy the potential, which then refined the lowest. All structures are closed shells, so no path by way of radicals, or of the solid's own electrons and holes, was searched.", "structures_and_vibrations": "B3LYP-D4 in PySCF, in a C-PCM continuum of water with SMD's radii (but at least 2 Å for metals), then converged the lowest candidates, followed each saddle downhill to both its ends by relaxations in short steps, and gave the vibrations, by differences of its forces. Its basis is def2-SVP on H to F, and def2-TZVP on heavier atoms without the main groups' f functions, with diffuse functions on N, chalcogens and halogens. Every structure, vibration and energy here is from DFT or beyond. ", "energies": "Final energies are single points by PySCF, in the def2-TZVPD basis with density fitting, in SMD's continuum of water at 25 °C, with SMD18's radii for Br and I and at least 2 Å for each metal. Elements past Kr have def2's scalar-relativistic core potentials, and there is no other relativity, no spin–orbit coupling and no counterpoise correction. The second continuum is C-PCM, with 1.2 times the van der Waals radii (1.32 Å for H, and at least 2.4 Å for metals) and no surface tensions. The values in a vacuum are on the same structures. There most ions with two or more negative charges don't bind their last electrons, which only the basis holds in. CCSD(T) is a composite estimate of its basis limit in a vacuum, with ωB97M-V's solvation energy added: Hartree–Fock in quadruple zeta, MP2's correlation extrapolated from triple and quadruple zeta (both by PySCF), and Psi4's DLPNO-CCSD(T) less its local MP2 in triple zeta, with its normal cut-offs, but for a tight one on pairs and looser ones on triples. The bases are jun-cc-pV(n+d)Z for H, B to F and Al to Cl, cc-pwCVnZ for the d block, and aug-cc-pwCVnZ less its highest diffuse shell for the heavier p block, with core potentials from Cu on. The d block's outer cores and the heavier p block's d shells are correlated, and other cores are frozen. On 14 small reactions of ours, the local approximation was 0.014 eV (0.6% of their mean size) from canonical CCSD(T) on average, and at most 0.04 eV (3%), and bound every complex a little too weakly.", "charges_and_bond_orders": "Charges, Wiberg's bond orders (both in intrinsic atomic orbitals) and frontier levels are ωB97M-V's in SMD. Atoms are numbered by their lines in that point's own structure, and angles are in degrees.", "free_energies": "A free energy adds to each method's energy the zero-point and thermal terms of a rigid rotor and harmonic oscillator, with Grimme's free-rotor entropy for soft modes, at 1 mol/L. Each state is the lowest arrangement that was found for it, with no symmetry number or entropy of conformers, so values are for one bond. Changes of conformer and of hydrogen bonds, the moves of protons away from an intermediate's centre or within the reactants' and products' complexes, and a metal's uptake of water are all taken to be fast.", "barriers_and_rates": "The barrier is the largest rise in free energy along the path, from the separate reactants, their complex, or any intermediate that is reached before that rise's top. B3LYP-D4, with estimated thermal terms, judges which minima off the path are so reached. But where such a minimum seemed deep enough to raise the barrier, and its way in lay within about 30 kJ/mol of that top, ωB97M-V at 25 °C settles it for all methods. Every method's barrier is along the path that is lowest by ωB97M-V, which needn't be its own lowest. Rates are Eyring's, with no tunnelling or recrossing. The continuum is that of pure water at 25 °C at every temperature, which is a rough stand-in for a hot or concentrated bath, and its own entropy is counted in the energy. Bringing molecules together costs a gas's entropy here, so a barrier from the separate reactants probably grows too fast with temperature, by roughly 15 kJ/mol in 100 K, and these rates give no reliable activation energy."}, "known_errors": "These calculations missed their check against measurements, in every method. On 31 measured rates of molecules in water, ωB97M-V's barriers are 13 kJ/mol (17%) off on average, which is over a hundredfold in rate. It orders 49 of 53 clearly different pairs of molecules' rates rightly, but its differences are about as far off as the measured ones are large. Against 19 etch rates of Si, Ge and their compounds, each taken as one site's barrier, it's 27 kJ/mol (30%) off, and orders only 16 of 21 clear pairs rightly, so it doesn't predict selectivities. Its 22 activation energies are 30 kJ/mol (51%) too low on average. No molecule tested an oxidation, fluoride's attack on Si, or any bond of Si or Ge but Si–O, and nothing tested HfO₂, ZrO₂, a low-k film or any III–V compound but AlN. For Si–O bonds, ωB97M-V's barriers are 13 kJ/mol (19%) too high on average for four methylsiloxanes with H₃O⁺ and OH⁻, but 30 (30%) too low against six etch rates of silica. Water's own path also runs in such a bath, so a barrier above water's doesn't mean that this etchant slows the step. In our own tests, three new searches in place of the one, with an earlier and less thorough way of following them up, moved 102 barriers by 4 kJ/mol (6%) on average, 13 of them by over 10, and by at most 26. Converging and vibrating the structures again in a triple-zeta basis on every atom moved 21 smaller cases' barriers by 1.2 kJ/mol (1.4%) on average, and by at most 4. The forces leave out the grid's response. Adding it, on a finer grid, moved 34 structures' free energies by 0.3 kJ/mol on average (0.4% of a typical barrier), and by at most 3.", "separate_reactants": {"about": "The zero of every level is the cluster alone at 1 mol/L, and the etchant together with its waters at 1 mol/L, each in the continuum. That leaves out the coming together of C₄H₁₂N⁺ and OH⁻ from a dilute bath, whose free energy is +6 kJ/mol by ωB97M-V at 1 mol/L, from three waters round each.", "cluster": {"centre": "Si2", "centre's_charge": 1.74, "centre's_neighbours": [{"atoms": "Si2–O5", "group": "O(Si), which leaves", "length_ang": 1.662, "bond_order": 0.69, "charge": -1.02, "hydrogen_bonds_accepted": 0}, {"atoms": "Si2–C1", "group": "CH₃", "length_ang": 1.854, "bond_order": 0.81, "charge": -0.94, "angle_from_the_leaving_atom": 108}, {"atoms": "Si2–C3", "group": "CH₃", "length_ang": 1.847, "bond_order": 0.83, "charge": -0.92, "angle_from_the_leaving_atom": 108}, {"atoms": "Si2–O4", "group": "OH", "length_ang": 1.663, "bond_order": 0.75, "charge": -0.91, "hydrogen_bonds_accepted": 0, "angle_from_the_leaving_atom": 109}], "highest_filled_eV": -10.476, "lowest_empty_eV": 0.601}, "etchant_with_its_waters": {"molecules": "C₄H₁₂N⁺ + OH⁻ + 3 H₂O", "highest_filled_eV": -9.823}}, "mechanism": "associative: the centre takes a new group, and the bond breaks afterwards", "lowest_path_found": [{"point": "the reactants' complex", "molecules": "Si₂C₂H₉O₅⁻ + C₄H₁₂N⁺ + 4 H₂O", "free_energy_at_25_C_kJ_per_mol": {"ωB97M-V": -35.3, "PBE0-D3(BJ)": -37.5, "r²SCAN-D4": -39.9, "LC-ωPBE-D3(BJ)": -32.6, "ωB97M-V in C-PCM": -44.1}, "energy_without_thermal_terms_by_ωB97M-V_kJ_per_mol": -106.0, "centre": "Si2", "centre's_charge": 1.72, "centre's_neighbours": [{"atoms": "Si2–O5", "group": "O(Si), which leaves", "length_ang": 1.652, "bond_order": 0.72, "charge": -1.01, "hydrogen_bonds_accepted": 0}, {"atoms": "Si2–C1", "group": "CH₃", "length_ang": 1.861, "bond_order": 0.79, "charge": -0.93, "angle_from_the_leaving_atom": 108}, {"atoms": "Si2–C3", "group": "CH₃", "length_ang": 1.853, "bond_order": 0.82, "charge": -0.92, "angle_from_the_leaving_atom": 109}, {"atoms": "Si2–O4", "group": "OH", "length_ang": 1.657, "bond_order": 0.76, "charge": -0.94, "hydrogen_bonds_accepted": 0, "angle_from_the_leaving_atom": 109}], "imaginary_modes_counted_as_real_per_cm": ["9i"]}, {"point": "saddle 1", "what": "Between the two ends of its descents, Si2–O18 forms and H26 moves from O18 to O7.", "unstable_mode_per_cm": "148i", "that_mode_mostly_changes": ["Si2–O18"], "free_energy_at_25_C_kJ_per_mol": {"ωB97M-V": 42.7, "PBE0-D3(BJ)": 45.1, "r²SCAN-D4": 41.3, "LC-ωPBE-D3(BJ)": 49.0, "ωB97M-V in C-PCM": 31.5}, "energy_without_thermal_terms_by_ωB97M-V_kJ_per_mol": -38.1, "centre": "Si2", "centre's_charge": 1.66, "centre's_neighbours": [{"atoms": "Si2–O5", "group": "O(Si), which leaves", "length_ang": 1.677, "bond_order": 0.68, "charge": -1.01, "hydrogen_bonds_accepted": 0}, {"atoms": "Si2–C1", "group": "CH₃", "length_ang": 1.871, "bond_order": 0.82, "charge": -0.89, "angle_from_the_leaving_atom": 116}, {"atoms": "Si2–C3", "group": "CH₃", "length_ang": 1.872, "bond_order": 0.82, "charge": -0.9, "angle_from_the_leaving_atom": 117}, {"atoms": "Si2–O4", "group": "OH", "length_ang": 1.748, "bond_order": 0.61, "charge": -0.9, "hydrogen_bonds_accepted": 1, "angle_from_the_leaving_atom": 96}, {"atoms": "Si2–O18", "group": "OH", "length_ang": 2.296, "bond_order": 0.23, "charge": -0.88, "hydrogen_bonds_accepted": 2, "angle_from_the_leaving_atom": 81}], "other_changing_bonds": [{"atoms": "O7–H26", "length_ang": 1.047, "bond_order": 0.61}, {"atoms": "O18–H26", "length_ang": 1.482, "bond_order": 0.23}]}, {"point": "intermediate 1", "what": "an adduct", "molecules": "Si₂C₂H₁₁O₆⁻ + C₄H₁₂N⁺ + 3 H₂O", "free_energy_at_25_C_kJ_per_mol": {"ωB97M-V": 30.2, "PBE0-D3(BJ)": 33.3, "r²SCAN-D4": 29.1, "LC-ωPBE-D3(BJ)": 36.0, "ωB97M-V in C-PCM": 15.9}, "energy_without_thermal_terms_by_ωB97M-V_kJ_per_mol": -57.4, "centre": "Si2", "centre's_charge": 1.65, "centre's_neighbours": [{"atoms": "Si2–O5", "group": "O(Si), which leaves", "length_ang": 1.699, "bond_order": 0.66, "charge": -1.01, "hydrogen_bonds_accepted": 0}, {"atoms": "Si2–C1", "group": "CH₃", "length_ang": 1.884, "bond_order": 0.8, "charge": -0.89, "angle_from_the_leaving_atom": 119}, {"atoms": "Si2–C3", "group": "CH₃", "length_ang": 1.89, "bond_order": 0.79, "charge": -0.9, "angle_from_the_leaving_atom": 121}, {"atoms": "Si2–O4", "group": "OH", "length_ang": 1.922, "bond_order": 0.43, "charge": -0.86, "hydrogen_bonds_accepted": 2, "angle_from_the_leaving_atom": 85}, {"atoms": "Si2–O10", "group": "OH", "length_ang": 1.829, "bond_order": 0.5, "charge": -0.9, "hydrogen_bonds_accepted": 1, "angle_from_the_leaving_atom": 86}]}, {"point": "saddle 2", "what": "Between the two ends of its descents, Si2–O5 breaks.", "unstable_mode_per_cm": "114i", "that_mode_mostly_changes": ["Si2–O5"], "free_energy_at_25_C_kJ_per_mol": {"ωB97M-V": 47.1, "PBE0-D3(BJ)": 54.5, "r²SCAN-D4": 51.0, "LC-ωPBE-D3(BJ)": 57.2, "ωB97M-V in C-PCM": 42.7}, "energy_without_thermal_terms_by_ωB97M-V_kJ_per_mol": -38.2, "centre": "Si2", "centre's_charge": 1.68, "centre's_neighbours": [{"atoms": "Si2–O5", "group": "O(Si), which leaves", "length_ang": 2.382, "bond_order": 0.18, "charge": -1.06, "hydrogen_bonds_accepted": 1}, {"atoms": "Si2–C1", "group": "CH₃", "length_ang": 1.867, "bond_order": 0.82, "charge": -0.9, "angle_from_the_leaving_atom": 81}, {"atoms": "Si2–C3", "group": "CH₃", "length_ang": 1.87, "bond_order": 0.81, "charge": -0.9, "angle_from_the_leaving_atom": 80}, {"atoms": "Si2–O4", "group": "OH", "length_ang": 1.708, "bond_order": 0.66, "charge": -0.85, "hydrogen_bonds_accepted": 2, "angle_from_the_leaving_atom": 80}, {"atoms": "Si2–O10", "group": "OH", "length_ang": 1.724, "bond_order": 0.66, "charge": -0.94, "hydrogen_bonds_accepted": 0, "angle_from_the_leaving_atom": 178}]}, {"point": "the products' complex", "molecules": "SiC₂H₈O₂ + SiH₃O₄⁻ + C₄H₁₂N⁺ + 3 H₂O", "free_energy_at_25_C_kJ_per_mol": {"ωB97M-V": -13.4, "PBE0-D3(BJ)": -17.6, "r²SCAN-D4": -20.7, "LC-ωPBE-D3(BJ)": -7.7, "ωB97M-V in C-PCM": -21.8}, "energy_without_thermal_terms_by_ωB97M-V_kJ_per_mol": -93.3, "centre": "Si2", "centre's_charge": 1.71, "centre's_neighbours": [{"atoms": "Si2–O5", "group": "OH(Si), which leaves", "length_ang": 6.342, "bond_order": 0, "charge": -0.94, "hydrogen_bonds_accepted": 0}, {"atoms": "Si2–C1", "group": "CH₃", "length_ang": 1.863, "bond_order": 0.79, "charge": -0.94}, {"atoms": "Si2–C3", "group": "CH₃", "length_ang": 1.855, "bond_order": 0.82, "charge": -0.92}, {"atoms": "Si2–O4", "group": "OH", "length_ang": 1.661, "bond_order": 0.75, "charge": -0.93, "hydrogen_bonds_accepted": 0}, {"atoms": "Si2–O17", "group": "OH", "length_ang": 1.654, "bond_order": 0.75, "charge": -0.92, "hydrogen_bonds_accepted": 1}]}], "barrier": {"at_25_C_kJ_per_mol": {"ωB97M-V": 82.4, "PBE0-D3(BJ)": 92.0, "r²SCAN-D4": 90.9, "LC-ωPBE-D3(BJ)": 89.8, "ωB97M-V in C-PCM": 86.8}, "range_over_the_methods_kJ_per_mol": 9.6, "that_range_as_percent_of_ωB97M-V's_barrier": 12, "by_ωB97M-V_it_runs": "from the reactants' complex to saddle 2", "its_parts_by_ωB97M-V_kJ_per_mol": {"energy_in_a_vacuum": 123.9, "the_continuum": -56.1, "zero_point_energy": 6.3, "thermal_enthalpy": -6.0, "minus_T_times_entropy": 14.3}, "the_same_rise_by_the_structures'_B3LYP-D4_kJ_per_mol": 102.1}, "rates": [{"celsius": 25, "barrier_by_ωB97M-V_kJ_per_mol": 82.4, "log10_of_the_rate_per_second_with_1_mol_per_L_of_etchant_with_its_parts_together": {"ωB97M-V": -1.6, "PBE0-D3(BJ)": -3.3, "r²SCAN-D4": -3.1, "LC-ωPBE-D3(BJ)": -2.9, "ωB97M-V in C-PCM": -2.4}}, {"celsius": 80, "barrier_by_ωB97M-V_kJ_per_mol": 84.2, "log10_of_the_rate_per_second_with_1_mol_per_L_of_etchant_with_its_parts_together": {"ωB97M-V": 0.4, "PBE0-D3(BJ)": -1.0, "r²SCAN-D4": -0.8, "LC-ωPBE-D3(BJ)": -0.7, "ωB97M-V in C-PCM": -0.2}}], "net_reaction": {"about": "That bond's reaction with the neutral reagent, between separate molecules in the continuum with no explicit water, each at 1 mol/L but for water, which is pure. Against eight measured equilibria, ωB97M-V's net reactions are 28 kJ/mol (109%) too favourable for the four in which HF replaces a borate's OH, and 6 (47%) off on average for the rest.", "smiles": "C[Si](C)(O)O[Si](O)(O)O + O >> C[Si](C)(O)O + O[Si](O)(O)O", "free_energy_at_25_C_kJ_per_mol": {"ωB97M-V": 3.6, "PBE0-D3(BJ)": 4.1, "r²SCAN-D4": 2.8, "LC-ωPBE-D3(BJ)": 6.0, "CCSD(T)": 4.8, "ωB97M-V in C-PCM": 3.8}, "energy_without_thermal_terms_by_ωB97M-V_kJ_per_mol": 22.8}, "starts_in_the_search": 9712, "series": ["Si–OSi(OH)₃, with OH or CH₃ on the centre, in which what changes is the number of CH₃ groups on the centre", "Si(CH₃)₂(OH)–OSi(OH)₃ with each etchant"], "structures_ang": {"the separate cluster": ["C -1.664 -0.910 -0.909", "Si -0.619 0.606 -0.690", "C -1.565 2.160 -0.373", "O 0.305 0.890 -2.043", "O 0.395 0.354 0.603", "Si 1.507 -0.629 1.241", "O 2.717 0.199 1.962", "O 0.925 -1.511 2.490", "O 2.026 -1.560 -0.007", "H -2.238 -1.118 0.008", "H -1.037 -1.790 -1.127", "H -2.376 -0.781 -1.740", "H -0.884 3.019 -0.255", "H -2.253 2.375 -1.207", "H -2.163 2.066 0.548", "H 0.799 0.147 -2.421", "H 3.251 0.804 1.426", "H 0.165 -2.091 2.334", "H 2.707 -2.229 0.160"], "the reactants' complex": ["C 1.840 1.922 3.296", "Si 0.241 1.502 2.442", "C -1.230 1.546 3.569", "O -0.060 2.575 1.216", "O 0.378 -0.020 1.816", "Si 1.343 -1.034 0.956", "O 1.873 -0.379 -0.399", "O 2.596 -1.506 1.950", "O 0.439 -2.391 0.761", "O 0.774 -3.788 -1.560", "C -2.700 0.057 0.134", "N -2.442 -0.041 -1.341", "C -2.123 -1.462 -1.696", "C -3.661 0.402 -2.092", "C -1.282 0.837 -1.705", "O 4.502 -0.333 -0.867", "O 1.420 -1.439 -2.753", "O 1.740 2.211 -0.787", "H 1.805 2.931 3.738", "H 2.680 1.893 2.581", "H 2.056 1.201 4.102", "H -1.100 0.843 4.407", "H -1.371 2.555 3.989", "H -2.148 1.269 3.026", "H 0.590 2.550 0.466", "H 1.057 -3.007 -2.104", "H 3.279 -0.841 2.119", "H 0.595 -2.941 -0.047", "H 1.533 -4.390 -1.562", "H -1.796 -0.252 0.666", "H -2.943 1.098 0.376", "H -3.541 -0.601 0.383", "H -2.989 -2.086 -1.444", "H -1.913 -1.515 -2.770", "H -1.247 -1.776 -1.120", "H -4.500 -0.243 -1.806", "H -3.459 0.313 -3.166", "H -3.872 1.445 -1.828", "H -1.124 0.770 -2.788", "H -1.520 1.866 -1.414", "H -0.395 0.484 -1.170", "H 4.848 -1.199 -0.606", "H 3.524 -0.380 -0.669", "H 2.269 -1.423 -3.219", "H 1.599 -1.005 -1.861", "H 1.821 1.215 -0.648", "H 2.613 2.570 -0.569"], "saddle 1": ["C -2.132 -0.959 -1.607", "Si -2.261 0.125 -0.087", "C -3.834 1.032 0.368", "O -2.396 -1.105 1.148", "O -0.820 0.782 0.466", "Si -0.188 2.215 0.884", "O -0.875 3.371 -0.034", "O 1.441 2.220 0.770", "O -0.533 2.402 2.491", "O -1.810 0.089 3.587", "C 3.238 -0.869 0.608", "N 2.147 -1.869 0.370", "C 2.746 -3.230 0.191", "C 1.384 -1.490 -0.864", "C 1.218 -1.882 1.546", "O 0.016 1.583 -3.134", "O 2.295 2.023 -1.770", "O -2.050 1.828 -1.611", "H -2.999 -0.780 -2.265", "H -2.115 -2.030 -1.350", "H -1.230 -0.726 -2.188", "H -4.500 1.121 -0.505", "H -3.608 2.055 0.706", "H -4.383 0.517 1.171", "H -1.742 -1.815 1.070", "H -1.457 2.882 -0.755", "H 1.810 2.183 -0.155", "H -0.122 3.124 2.988", "H -2.031 -0.365 2.739", "H 2.779 0.117 0.744", "H 3.788 -1.164 1.509", "H 3.903 -0.866 -0.263", "H 3.298 -3.491 1.102", "H 1.935 -3.947 0.018", "H 3.422 -3.203 -0.672", "H 0.941 -0.502 -0.709", "H 2.078 -1.476 -1.712", "H 0.596 -2.233 -1.025", "H 1.792 -2.152 2.440", "H 0.433 -2.624 1.358", "H 0.777 -0.886 1.654", "H 0.006 0.691 -3.509", "H 1.460 1.864 -2.292", "H 2.657 2.852 -2.118", "H -1.354 0.906 3.305", "H -0.832 1.649 -2.562", "H -2.888 2.033 -2.048"], "intermediate 1": ["C 1.440 2.224 0.793", "Si 0.221 1.150 1.747", "C -0.077 1.475 3.585", "O -1.218 2.340 1.294", "O -0.687 -0.016 0.908", "Si -2.191 -0.615 0.955", "O -2.686 -1.178 -0.499", "O -2.257 -1.904 1.963", "O -3.188 0.595 1.467", "O 1.413 -0.200 2.068", "C 1.770 -1.976 -3.365", "N 1.321 -1.375 -2.068", "C 0.288 -0.320 -2.334", "C 0.731 -2.444 -1.197", "C 2.495 -0.759 -1.369", "O -1.472 2.708 -1.299", "O 0.148 -2.258 3.137", "O -3.046 0.770 -2.332", "H 1.271 3.295 0.988", "H 2.491 1.987 1.020", "H 1.291 2.067 -0.288", "H 0.821 1.283 4.194", "H -0.862 0.785 3.942", "H -0.427 2.498 3.793", "H -1.142 3.193 1.745", "H -2.857 -0.490 -1.195", "H -1.412 -2.079 2.462", "H -2.642 1.432 1.504", "H 2.170 0.096 2.591", "H 2.525 -2.741 -3.150", "H 2.196 -1.181 -3.988", "H 0.901 -2.425 -3.860", "H 0.742 0.462 -2.954", "H -0.554 -0.784 -2.860", "H -0.044 0.088 -1.374", "H 1.497 -3.208 -1.019", "H 0.416 -1.986 -0.254", "H -0.131 -2.879 -1.717", "H 2.154 -0.346 -0.414", "H 3.246 -1.539 -1.200", "H 2.903 0.034 -2.007", "H -1.359 2.576 -0.305", "H -0.579 2.622 -1.664", "H 0.142 -2.130 4.097", "H 0.665 -1.475 2.768", "H -3.948 1.124 -2.337", "H -2.480 1.505 -1.969"], "saddle 2": ["C -0.264 -3.674 1.261", "Si 1.323 -2.706 1.091", "C 1.651 -1.113 2.015", "O 2.071 -2.769 -0.443", "O -0.116 -1.242 -0.118", "Si -0.377 -1.267 -1.684", "O -0.032 -2.773 -2.324", "O 0.516 -0.144 -2.525", "O -1.914 -0.916 -2.167", "O 2.359 -3.814 1.911", "C -1.764 2.520 -0.550", "N -0.404 3.084 -0.266", "C 0.334 3.283 -1.556", "C -0.547 4.400 0.436", "C 0.364 2.132 0.603", "O -3.856 -1.254 -0.260", "O -1.963 -0.546 1.527", "O 3.070 -0.412 -1.455", "H -0.702 -3.885 0.275", "H -1.008 -3.094 1.829", "H -0.093 -4.626 1.786", "H 2.413 -1.254 2.798", "H 1.995 -0.327 1.328", "H 0.730 -0.746 2.494", "H 2.769 -3.442 -0.476", "H 0.754 -3.131 -1.868", "H 1.455 -0.111 -2.235", "H -2.640 -1.104 -1.524", "H 3.237 -3.471 2.129", "H -1.647 1.558 -1.060", "H -2.288 2.382 0.403", "H -2.307 3.228 -1.186", "H -0.240 3.976 -2.182", "H 0.433 2.310 -2.050", "H 1.322 3.701 -1.329", "H 0.455 4.795 0.642", "H -1.101 5.085 -0.215", "H -1.093 4.237 1.373", "H -0.172 2.021 1.553", "H 0.426 1.164 0.094", "H 1.363 2.548 0.775", "H -3.241 -0.999 0.480", "H -4.104 -2.173 -0.079", "H -1.205 -0.793 0.885", "H -1.922 0.417 1.615", "H 3.174 0.204 -0.713", "H 2.782 -1.259 -1.037"], "the products' complex": ["C -1.975 1.872 -3.409", "Si -0.613 1.533 -2.184", "C 0.915 2.530 -2.524", "O -1.129 1.928 -0.655", "O -1.909 -4.403 -0.367", "Si -0.946 -3.045 -0.259", "O -1.594 -1.772 -0.965", "O 0.514 -3.484 -0.893", "O -0.708 -2.875 1.366", "O -2.616 -1.371 2.674", "C 0.274 0.474 2.509", "N 1.639 0.670 1.920", "C 2.679 0.400 2.965", "C 1.775 2.080 1.430", "C 1.825 -0.276 0.772", "O 1.959 -1.632 -2.333", "O -0.204 -0.068 -2.246", "O -2.855 0.045 0.345", "H -2.265 2.936 -3.398", "H -1.659 1.613 -4.433", "H -2.871 1.273 -3.169", "H 0.702 3.610 -2.469", "H 1.707 2.297 -1.794", "H 1.303 2.312 -3.533", "H -1.806 1.330 -0.251", "H -0.779 -0.760 -1.745", "H 1.053 -2.803 -1.364", "H -1.402 -2.386 1.870", "H -3.438 -1.854 2.844", "H 0.142 1.194 3.326", "H -0.470 0.641 1.724", "H 0.203 -0.551 2.887", "H 2.525 1.097 3.797", "H 2.567 -0.635 3.307", "H 3.668 0.551 2.518", "H 2.774 2.201 0.995", "H 1.004 2.259 0.674", "H 1.644 2.758 2.282", "H 2.825 -0.119 0.350", "H 1.059 -0.068 0.019", "H 1.722 -1.301 1.144", "H 1.253 -0.934 -2.332", "H 2.704 -1.246 -1.848", "H -2.217 -4.633 -1.256", "H -2.814 -0.793 1.895", "H -2.411 -0.712 -0.181", "H -3.754 0.122 -0.007"]}, "run_times": ["search by a learned potential (OrbMol-v2) plus a model of solvation (47 atoms): 1,464 s on 32 vCPUs (AMD EPYC).", "convergence of saddles, with the descents to their ends, by B3LYP-D4 in C-PCM water, in PySCF, 2 runs (47 atoms): 2,051 to 2,371 s each on 16 vCPUs (AMD EPYC).", "relaxation of the lowest candidates by B3LYP-D4 in C-PCM water, in PySCF, 3 runs (47 atoms): 1,432 to 1,873 s each on 16 vCPUs (Intel Xeon).", "vibrations by B3LYP-D4 in C-PCM water, in PySCF, 10 runs (47 atoms): 1,424 to 1,979 s each on 32 vCPUs (AMD EPYC, Intel Xeon).", "search by a learned potential (OrbMol-v2) plus a model of solvation, 3 runs (13 to 28 atoms): 90 to 2,044 s each on 16 vCPUs (AMD EPYC).", "relaxation of the lowest candidates by B3LYP-D4 in C-PCM water, in PySCF, 2 runs (19 to 28 atoms): 268 to 419 s each on 8 vCPUs (AMD EPYC).", "vibrations by B3LYP-D4 in C-PCM water, in PySCF, 2 runs (19 to 28 atoms): 309 to 659 s each on 16 vCPUs (AMD EPYC, Intel Xeon).", "search by a learned potential (OrbMol-v2) plus a model of solvation, 2 runs (3 to 9 atoms): 10 to 208 s each on 4 vCPUs (AMD EPYC).", "relaxation of the lowest candidates by B3LYP-D4 in C-PCM water, in PySCF, 3 runs (3 to 13 atoms): 17 to 119 s each on 4 vCPUs (AMD EPYC).", "vibrations by B3LYP-D4 in C-PCM water, in PySCF, 3 runs (3 to 13 atoms): 7 to 189 s each on 4 vCPUs (AMD EPYC).", "def2-TZVPD single points in PySCF, in four functionals in SMD water, and in ωB97M-V also in C-PCM and a vacuum, 5 runs (47 atoms): 1,184 to 1,565 s each on 16 vCPUs (AMD EPYC).", "def2-TZVPD single points in PySCF, in four functionals in SMD water, and in ωB97M-V also in C-PCM and a vacuum, 5 runs (3 to 28 atoms): 18 to 758 s each on 4 vCPUs (AMD EPYC, Intel Xeon)."]}